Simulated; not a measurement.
{"formula": "BiMg2GaO6", "space_group": "R3", "property": "piezoelectric response", "method": {"name": "r²SCAN, from the Berry phases and stresses of strained cells, the Born charges and the vibrations at Γ, at 0 K", "program": "dft", "known_error": "In our tests of r²SCAN on three crystals like wurtzite, d₃₃ was 2 to 20% from the measured one, and a soft crystal's coefficients, or those whose electrons' and atoms' parts largely cancel, can be much further off."}, "notes": ["The coefficients are the independent ones of one domain, in Voigt's notation, with x along a and y in the plane of a and b. e is for a held strain, and d for a free crystal. Both change sign in the inverted crystal.", "The values leave out spin–orbit coupling.", "The remaining notes are on the crystal's structure and ground state.", "The gap in r²SCAN is typically 20 to 30% too narrow, by our tests."], "caution": "Some of these results are doubtful; see the notes after them.", "values": {"largest_longitudinal_e_C_per_m2": 0.36, "largest_longitudinal_d_pC_per_N": 2.7, "largest_shear_d_pC_per_N": 5.7, "size_of_hydrostatic_d_pC_per_N": 0.7, "largest_longitudinal_g_mV_m_per_N": 23.9, "largest_thickness_coupling_k2_percent": 0.4, "largest_shear_thickness_coupling_k2_percent": 2.3, "largest_clamped_film_e31f_C_per_m2": 0.49, "largest_harvesting_figure_GPa": 2.1, "e_C_per_m2": {"e11": -0.01, "e14": 0.02, "e15": -0.37, "e22": -0.21, "e31": 0.16, "e33": 0.04}, "d_pC_per_N": {"d11": -0.4, "d14": -0.1, "d15": -4.9, "d22": -1.4, "d31": 0.4, "d33": -0.2}, "elastic_constants_GPa": {"C11": 293, "C12": 118, "C13": 96.7, "C33": 271, "C44": 83.4, "C14": 7.6, "C15": -13.6}}, "structure": {"cell": {"a": 5.212, "c": 13.942}, "sites": [["Bi", "3a", 0, 0, 0], ["Mg", "3a", 0, 0, 0.2085], ["Mg", "3a", 0, 0, 0.7103], ["Ga", "3a", 0, 0, 0.4981], ["O", "9b", 0.0134, 0.6989, 0.1052], ["O", "9b", 0.0416, 0.3741, 0.2682]], "relaxed_in": "r²SCAN", "starting_structure": "a calculated one from the Alexandria database"}, "ground_state": {"method": "r²SCAN", "program": "dft", "energy_above_hull_meV_per_atom": 36, "magnetic_order": "none"}, "notes_on_the_results": {"notes": ["The longitudinal e is largest in size along (x, y, z) = (0.00, 0.90, 0.43), at −0.36 C/m². Of that, +0.02 comes from the electrons with the atoms held, and −0.38 from the atoms' shifts, to which the vibration at 272 cm⁻¹ (51% O, 25% Mg and 16% Ga, by kinetic energy) gives −0.33.", "A plate's most nearly longitudinal thickness vibration has a coupling k² of up to 0.4%, with the plate's normal along (x, y, z) = (−0.05, 0.89, 0.44). Along it, the static permittivity with the cell held is 12.5, and the stiffness against stretching is 271 GPa. A shear thickness vibration's k² is up to 2.3%, with the normal along (x, y, z) = (0.46, 0.89, 0.00). Its motion is along (x, y, z) = (−0.57, 0.24, 0.79), with an e of 0.43 C/m² in size and a stiffness at zero field of 75.6 GPa. The static permittivity along that normal is 11.7.", "In a film that its substrate holds in the plane, the transverse coefficient e₃₁,f, which is the charge on its faces for a stretch in the plane, is up to 0.49 C/m² in size, with the film's normal along (x, y, z) = (0.26, 0.78, 0.57). With that normal, e₃₁,f is +0.49 C/m² for a stretch along (x, y, z) = (−0.61, −0.33, 0.72), against +0.24 for one across that. Of the +0.49, +0.07 comes from the electrons with the atoms held, and +0.42 from the atoms' shifts, to which the vibration at 272 cm⁻¹ (51% O, 25% Mg and 16% Ga, by kinetic energy) gives +0.27. The harvesting figure e₃₁,f²/ε is up to 2.1 GPa, with the normal along (x, y, z) = (0.24, 0.81, 0.54), where the film's relative permittivity is 13.0.", "In size, the largest longitudinal d is 2.7 pC/N, along (x, y, z) = (−0.09, 0.89, 0.45). The largest voltage coefficient g of a plate with electrodes on its faces, which is d over the free crystal's permittivity, both along its normal, is 23.9 mV m/N, along (x, y, z) = (−0.09, 0.91, 0.40). The largest shear coefficient of any cut is 5.7 pC/N in size, with the field along (x, y, z) = (0.41, 0.91, 0.00), and the shear in a plane that contains the field. The hydrostatic coefficient, which is the polarisation that an equal pressure on all sides gives, is 0.7 pC/N in size. For a field along the polar axis, in whichever sense gives the larger result, the least of the three principal strain coefficients is −0.2 pC/N. That is no further from zero than its error of 0.8 pC/N, so its sign isn't settled."]}, "run_times": {"this_property": ["r²SCAN DFPT Γ-point phonons, permittivity and Born charges with their ground state (10 atoms, 5×5×5 k-mesh, further k-points of its own for the field's response): 28 s on 16 vCPUs (AMD EPYC).", "r²SCAN single point with Berry-phase polarisation (10 atoms, 7×7×7 k-mesh): 11 s on 4 vCPUs (Intel Xeon).", "r²SCAN single point with Berry-phase polarisation, 4 runs (10 atoms, 7×7×7 k-mesh): 9 to 19 s each on 16 vCPUs, summing to 54 s.", "Together these used 23 vCPU-minutes."]}}